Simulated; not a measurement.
{"formula": "TiSbS4", "space_group": "C2/m", "property": "optical response and colour of a metal", "method": {"name": "r²SCAN+rVV10", "program": "dft", "known_error": "In our tests on 21 metals, its reflectance near 633 nm missed the measured one by 4 percentage points in the median, but by 19 to 28 in copper, TiN and AuAl₂, and in an earlier test by 38 in VN."}, "notes": ["The spectrum is that of independent particles, without local fields or spin–orbit coupling. The free electrons' damping isn't calculated, but taken as 0.1 eV. The transitions between bands are smeared by 0.1 eV, and their lifetimes, which would smooth peaks and dips, are left out.", "A reflectance is a flat surface's at normal incidence, and the colour is that of its mirror reflection in daylight. They and ε are means over polarisations. The film is free-standing and has that mean ε, and the sunlight is AM1.5G. The sphere is far smaller than the wavelength, and a value for a range is a mean over photon energy. The dip is the lowest clear local minimum from 390 to 750 nm, and its place is only rough.", "Local fields would change ε most for light polarised perpendicular to its layers.", "The lowest plasmon is taken as the first energy at which ε₁ rises through zero with an ε₂ under 2, or under 5 if that zero is sharp. The strongest peak of energy loss can lie far higher."], "structure": {"cell": {"a": 13.272, "b": 3.556, "c": 6.297, "beta": 118.79}, "sites": [["Ti", "2a", 0, 0, 0], ["Sb", "2d", 0, 0.5, 0.5], ["S", "4i", 0.1244, 0, 0.4383], ["S", "4i", 0.381, 0, 0.0369]], "relaxed_in": "r²SCAN+rVV10", "starting_structure": "a calculated one from the Alexandria database"}, "values": {"unscreened_plasma_energy_of_free_electrons_eV": 2.86, "least_unscreened_plasma_energy_over_polarisations_eV": 0.97, "polarisation_of_plasmon_and_onset": "in the direction in which the crystal conducts best", "lowest_plasmon_eV": 0.88, "interband_onset_eV": 0.89, "width_of_clear_window_above_plasmon_eV": 0.0, "reflectance_percent": {"450 nm": 26, "550 nm": 26, "633 nm": 30, "650 nm": 32}, "permittivity_at_633_nm": {"ε1": 4.5, "ε2": 5.5}, "dip_in_reflectance": {"wavelength_nm": 540, "reflectance_percent": 26}, "interband_ε2": {"0.5 eV": 0.02, "0.75 eV": 0.19, "1 eV": 2.4, "1.25 eV": 11, "1.5 eV": 10, "2 eV": 5.2, "3 eV": 4.4, "5 eV": 13}, "colour_CIELAB": {"L*": 59, "a*": 2, "b*": 0, "C*": 2}, "sunlight_absorbed_by_an_opaque_piece_percent": 66, "daylight_through_a_10_nm_film_percent": 59, "width_of_hyperbolic_range_eV": 0.48, "absorption_of_a_small_sphere_in_water_um2_per_um3": {"400 to 700 nm": 13, "700 to 1350 nm": 4.9}, "mean_interband_ε2_from_800_to_2500_nm": 4.8}, "ground_state": {"method": "r²SCAN+rVV10", "program": "dft", "energy_above_hull_meV_per_atom": 54, "magnetic_order": "none"}, "notes_on_the_results": {"notes": ["The free electrons' plasma energy is 2.86 eV (4.1 along c, 2.6 along b and 1.0 perpendicular to the bc plane). The plasmon is given for light polarised in the direction in which the crystal conducts best. With the transitions between bands, the lowest plasmon lies at 0.88 eV, where that polarisation's ε₁ rises through zero and ε₂, with the free electrons' part, is 3.3. With such a loss a zero counts only if its width is under a fifth of its energy, and this one's width is 0.09 eV, which depends on the assumed damping.", "Up to 8 eV, the mean ε₂ of the transitions between bands has local peaks of 11 at 1.4 eV and 13 at 4.9 eV. For light polarised in the direction in which the crystal conducts best, the ε₂ of the transitions between bands first reaches 1 at 0.89 eV. It stays under 1 from the plasmon up to 0.89 eV, which is a clear window of 0.00 eV, less than the transitions are smeared by.", "At 633 nm, depending on the polarisation, the reflectance runs from 26 to 35%, a contrast of 9 points.", "Between 0.5 and 5 eV, a small sphere of it in water absorbs with its most prominent peak at 0.84 eV, where its cross-section for each volume is 9.6 μm² per μm³ and ε is −3.4 + 3.3i for the polarisation that absorbs most. By 5 eV that cross-section has risen further, to 32. The sphere's plasmon needs ε₁ near −3.5 and a small ε₂.", "From 0.36 eV to 0.84 eV the crystal is hyperbolic: ε₁ is negative for one polarisation and positive for another, and in both larger in size than ε₂. The loss matters least at 0.55 eV, where ε is −37 + 9.7i along c and 5.8 + 0.60i perpendicular to the bc plane. Its lower end is set by the positive ε₁, and just beyond it ε is 1.5 + 2.0i perpendicular to the bc plane. Its upper end is set by the negative ε₁, and just beyond it ε is −2.6 + 3.3i along c."]}, "run_times": {"this_property": ["r²SCAN+rVV10 single point with independent-particle optics (6 atoms, 480 k-points, 43 empty bands, k·p interpolation between the k-points): 17 min on 4 vCPUs (AMD EPYC)."]}}